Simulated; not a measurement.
{"formula": "Y2IrCu", "space_group": "P2_1/m", "property": "Mössbauer parameters", "of": {"nucleus": "193Ir"}, "method": {"name": "r²SCAN", "program": "dft", "known_error": "These runs use's own PAW data, which differ from the ground state's."}, "notes": ["Spin–orbit coupling is left out, which can move the gradients at and beside Ir. In our tests it moved some heavy elements' by next to nothing, and Bi's in Bi₂Se₃ by over half."], "caution": "The crystal's structure or ground state is in some doubt; see the notes after the results.", "structure": {"cell": {"a": 5.594, "b": 4.244, "c": 7.728, "beta": 110.58}, "sites": [["Y", "2e", 0.2159, 0.25, 0.4372], ["Y", "2e", 0.2256, 0.25, 0.9239], ["Ir", "2e", 0.6461, 0.25, 0.2841], ["Cu", "2e", 0.6518, 0.25, 0.7887]], "relaxed_in": "r²SCAN", "starting_structure": "a calculated one from the Alexandria database"}, "values": {"sites": {"Ir": {"isomer_shift_mm_per_s": 2.29, "quadrupole_splitting_mm_per_s": 1.98, "Vzz_1e21_V_per_m2": 12.8, "asymmetry": 0.03, "Vzz_axis": "at 87° to its shortest bond (to Cu)"}}}, "ground_state": {"method": "r²SCAN", "program": "dft", "energy_above_hull_meV_per_atom": 0, "magnetic_order": "none"}, "notes_on_the_results": {"notes": ["The parameters are for atoms at rest. Velocities are for the γ ray of 73 keV. The splitting has the sign of eQVzz, for the ground level's tabulated quadrupole moment Q of +751 mb (Stone, IAEA, INDC(NDS)-0833, 2021).", "By Löwdin's projections in the DFT code, Ir's d orbitals hold 8.26 electrons, and dxy + dx²−y² − (dxz + dyz)/2 − dz² is −0.02, with z along the axis of Vzz. These counts move charge from anions to cations, so they compare only between sites with like neighbours, and to about 0.03 electron. A positive imbalance makes Vzz more positive, but uneven p orbitals, which aren't counted, often outweigh it.", "The isomer shift is against Ir metal, from the density at the nucleus by a straight line that is fitted to the measured shifts of 7 sites. So few sites make the known error itself unsure, and five of them are complex ions, which we calculated in salts of our own choice.", "The remaining notes are on the crystal's structure and ground state.", "Learned potentials relaxed some other structures of this formula and put them higher, and DFT didn't calculate them, so one may still be lower."]}, "run_times": {"this_property": ["r²SCAN single point with electric field gradients (8 atoms, 2,288 k-points): 87 s on 16 vCPUs (Intel Xeon).", "r²SCAN single point with electric field gradients on a coarser k-mesh as a check (8 atoms, 1,056 k-points): 66 s on 4 vCPUs (Intel Xeon).", "r²SCAN single point (8 atoms, 560 k-points): 18 s on 16 vCPUs (AMD EPYC).", "Together these used 32 vCPU-minutes."]}}